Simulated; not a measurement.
{"formula": "Tl2TaCl4F2", "space_group": "C2/m", "property": "relaxed structure and formation energy", "method": {"name": "r²SCAN+rVV10", "program": "our DFT code"}, "notes": ["A learned potential took the relaxation's first steps, and DFT finished it. No distortion of lower symmetry was looked for, except any that an order of spins or orbitals brings, so the crystal may be unstable against one.", "The values with spin–orbit coupling rest on a further run, with no atom moved and the spins started along c. All the others leave it out. In our tests on six compounds, our DFT code and VASP differed by 0.01 eV per atom on average in the coupling's effect on the formation energy.", "The hull is built from a list of measured and predicted phases of these elements, in the same method. Most of those were relaxed by a learned potential and then loosely by DFT, which in a few left the potential's cell as it was.", "In our tests the cohesive energies of 22 transition metals missed by 0.4 eV per atom on average, and a compound carries its elements' errors in proportion.", "Without spin–orbit coupling, which lowers free atoms of Tl, Pb, Bi and Po, the cohesive energy is too high.", "A label such as Cl1 counts that element's sites, in the structure's order.", "The formation energy is relative to hcp Tl, bcc Ta, Cl₂ molecules and F₂ molecules.", "Our list of phases has no other structure of this formula, so none was compared.", "Its gap is called direct or indirect in the zone of the magnetic cell, which is twice as large as the crystal's primitive cell and folds its bands.", "Without a U, the gap in r²SCAN+rVV10 of a compound with moments on an open d shell can be several times too narrow.", "With spin–orbit coupling a gap in r²SCAN+rVV10 is usually too narrow, so it needn't be nearer the real one than the gap without.", "The magnetic orders were compared without spin–orbit coupling, which is strong on Ta, and can change which is lowest.", "r²SCAN+rVV10 can choose the wrong magnetic order, or give one to a crystal that really has none."], "values": {"formation_energy_eV_per_atom": -1.942, "energy_above_hull_meV_per_atom": 21, "cohesive_energy_eV_per_atom": 4.17, "band_gap_eV": 1.39, "gap_is_direct": false, "least_direct_gap_eV": 1.45, "density_g_per_cm3": 5.92, "volume_Å3_per_atom": 23.97, "magnetic_order": "antiferromagnetic", "kind_of_order_is_decided_in_this_method": true, "net_moment_μB_per_formula_unit": 0.0, "formation_energy_with_spin_orbit_eV_per_atom": -1.899, "band_gap_with_spin_orbit_eV": 1.08, "dimensions_of_bonding": 3, "is_polar": false, "nearest_neighbours_Å": {"Ta–F": 1.9, "Ta–Cl": 2.45, "Tl–F": 3.22}, "neighbours": {"Tl": "2 F at 3.22 Å and 8 Cl at 3.29 to 3.34 Å", "Ta": "2 F at 1.90 Å (180° apart) and 4 Cl at 2.45 Å [TaF₂Cl₄ octahedron]", "Cl1": "1 Ta at 2.45 Å and 4 Tl (2 at 3.30 and 2 at 3.32 Å)", "Cl2": "1 Ta at 2.45 Å and 4 Tl (2 at 3.29 and 2 at 3.34 Å)", "F": "1 Ta at 1.90 Å and 2 Tl at 3.22 Å"}, "lowest_mixture_of_other_formulas": [{"formula": "TlTaF6", "space_group": "R-3", "share_of_atoms": 0.296, "formation_energy_eV_per_atom": -3.221, "structure_is_by_analogy": true}, {"formula": "TlTaCl6", "space_group": "C2/c", "share_of_atoms": 0.259, "formation_energy_eV_per_atom": -1.597, "structure_is_from": "the Materials Project"}, {"formula": "TlCl", "space_group": "Pm-3m", "share_of_atoms": 0.25, "formation_energy_eV_per_atom": -1.214, "structure_is_from": "the Materials Project"}, {"formula": "Tl2Ta3Cl9", "space_group": "C2/m", "share_of_atoms": 0.194, "formation_energy_eV_per_atom": -1.495, "structure_is_from": "the Materials Project"}], "energy_above_that_mixture_meV_per_atom": 21}, "structure": {"cell": {"a": 8.517, "b": 10.04, "c": 6.577, "beta": 129.91}, "sites": [["Tl", "4g", 0, 0.2721, 0], ["Ta", "2c", 0, 0, 0.5], ["Cl", "4h", 0, 0.2437, 0.5], ["Cl", "4i", 0.2048, 0, 0.9813], ["F", "4i", 0.2477, 0, 0.5536]], "relaxed_in": "r²SCAN+rVV10", "before_relaxation": {"source": "a calculated one, made by putting other elements into a structure from the Materials Project or the Crystallography Open Database and relaxing it with the learned potential PET-OMat", "space_group": "C2/m", "cell": {"a": 9.164, "b": 10.49, "c": 6.858, "beta": 131.77}, "sites": [["Tl", "4g", 0, 0.263, 0], ["Ta", "2c", 0, 0, 0.5], ["Cl", "4h", 0, 0.2348, 0.5], ["Cl", "4i", 0.1895, 0, 0.9726], ["F", "4i", 0.2432, 0, 0.5747]]}}, "notes_on_the_results": {"notes": ["Through its 8 Cl and 2 F, Tl shares faces with 3 Tl and 2 Ta, edges with 3 Tl and 2 Ta, and corners with 8 Tl. Through its 4 Cl and 2 F, Ta shares faces with 4 Tl, and edges with 4 Tl.", "The crystal's strongest bonds, judged by their lengths, formed chains before its relaxation, and now form a three-dimensional network. A bond that joins them, Tl–Cl, has shortened from 3.69 to 3.34 Å."], "on_the_method": {"known_error": "On compounds with a large volume per atom in our tests, it missed measured formation enthalpies by 0.06 eV per atom and volumes by 1.7% on average. Its competing phases and elements may have used any of our builds. Put on one zero, their energies agreed within 0.13 meV per atom in nine of ten, but about one magnetic run in fifty ended in another state."}}, "run_times": {"relaxation_and_ground_state": ["Our DFT code, r²SCAN+rVV10 single point, 10 runs: from 7 s (9 atoms, 3×3×3 k-mesh, light settings) to 28 s (9 atoms, 72 k-points, spin-polarised, light settings) on 4 vCPUs (Intel Xeon), summing to 2.6 min.", "Our DFT code, r²SCAN+rVV10 single point, 7 runs (spin-polarised, light settings): from 6 s (18 atoms, 18 k-points) to 14 s (18 atoms, 48 k-points) on 16 vCPUs (Intel Xeon), summing to 65 s.", "Our DFT code, r²SCAN+rVV10 relaxation, 4 runs (spin-polarised): from 11 s (9 atoms, 192 k-points, 2 steps) to 26 s (18 atoms, 96 k-points, 3 steps) on 16 vCPUs (Intel Xeon), summing to 64 s.", "Our DFT code, r²SCAN+rVV10 single point with band energies, 3 runs (18 atoms, spin-polarised): from 9 s (16 k-points, bands at 9 k-points) to 35 s (96 k-points, bands at 51 k-points) on 16 vCPUs (Intel Xeon), summing to 63 s.", "Our DFT code, r²SCAN+rVV10+SOC single point with band energies, 2 runs (18 atoms, 16 k-points): 15 s (bands at 9 k-points) and 20 s (with a search for the band edges over many further k-points) on 16 vCPUs (AMD EPYC).", "Together these used 71 vCPU-minutes."]}}